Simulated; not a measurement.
{"formula": "ZnInGaO4", "space_group": "R3m", "property": "point defect", "of": {"defect": "Ce on In's site"}, "method": {"name": "HSE06 supercell at one k-point, with the atoms relaxed from where r²SCAN left them after a search in PBEsol, and corrected for its size, with r²SCAN's changes of energy in a larger supercell of 175 atoms", "program": "VASP 6.6.1, with our DFT code for the band gap and the permittivities, and pydefect 0.10.1 for the correction", "known_error": "Levels of a 4f shell weren't checked against measurement, but in r²SCAN Eu's lay 1.1 and 2.9 eV nearer the valence band, in two crystals, than an empirical model of spectra puts them; those tests had no larger supercell and no relaxation in the hybrid. This method failed a later check on impurities of many sorts, though it would have passed without the cases in Ge. It missed 11 of 52 measured levels, and we allowed at most a fifth. With each missed one put at a band edge, it was off by 17% of the gap on average, and a guess of mid-gap by 24%. That leaves out 54 more, which it hadn't settled or hadn't been run for. Of the 33 in hosts other than Ge it missed 2, and was off by 9%, against that guess's 24%."}, "notes": ["Charges from +1 to −1 were calculated, in a supercell of 63 atoms whose images lie 9.9 Å apart. There, at one mean-value k-point, away from Γ, VASP relaxed twelve defect structures with PBEsol, and then, with r²SCAN, the best at each charge that the defect held. A relaxation stops, often at its first step in the second functional, once it is predicted to gain under 4 meV more in the first or 8 meV in the second, and that gain is counted. One that runs out of steps may have up to 50 meV left. The size correction (after Kumagai and Oba) uses a static permittivity of 9.4 to 13.0 by axis.", "Only the nearest neighbours are listed, so longer bonds may be left out.", "The remaining notes are on the crystal's structure and ground state.", "The gap of an oxide of Zn, Cd, In or tetravalent Sn in r²SCAN is often half the real one."], "caution": "Some of these results are doubtful; see the notes after them.", "values": {"host_band_gap_eV": 3.03, "stable_charges": [1, 0], "further_charges_may_be_stable": true, "transition_levels": [{"charges": "+1/0", "above_valence_band_eV": null, "below_conduction_band_eV": null}]}, "structure": {"cell": {"a": 3.311, "c": 25.764}, "sites": [["Zn", "3a", 0, 0, 0], ["In", "3a", 0, 0, 0.2157], ["Ga", "3a", 0, 0, 0.4316], ["O", "3a", 0, 0, 0.0977], ["O", "3a", 0, 0, 0.3553], ["O", "3a", 0, 0, 0.5074], ["O", "3a", 0, 0, 0.9235]], "relaxed_in": "r²SCAN", "starting_structure": "a calculated one from the Materials Project"}, "ground_state": {"method": "r²SCAN", "program": "our DFT code", "energy_above_hull_meV_per_atom": 22, "magnetic_order": "none"}, "notes_on_the_results": {"notes": ["VASP then relaxed the perfect cell and two of the defect's structures in HSE06, on the same lattice. The perfect cell's atoms moved by up to 0.02 Å, which gained 0.02 eV, and the defect's structures were given the same moves beforehand. The valence-band top is the perfect cell's highest level, moved by r²SCAN's step from its k-point to the true top. The gap of 3.03 eV is HSE06's by our DFT code on r²SCAN's structure, plus the 0.02 eV by which relaxing widened it at the cell's k-point.", "With r²SCAN, VASP also relaxed the states that are stable or nearly so in a larger supercell, of 175 atoms whose images lie 12.8 Å apart, and corrected them likewise. That changed their energies by −0.05 eV at +1 and −0.06 eV at 0. HSE06 wasn't run in that cell, and its energies at those charges are given the same changes.", "As the Fermi level rises through the gap, the defect's charge goes from +1 to 0. (+1/0) isn't settled: at a charge of 0, the study in r²SCAN, with self-interaction taken out, traps its electron, and the hybrid binds it less than that study does, and by under 0.6 eV if at all, starting from a structure from that study. It isn't known whether the defect can turn negative.", "Counting from the valence-band top, the study from r²SCAN's energies, in HSE06's gap of 3.01 eV on r²SCAN's structure, has (+1/0) at 1.94 eV. That study's energy at a charge of 0 isn't plain r²SCAN's, whose self-interaction tends to spread a carrier. The trapped electron's energy is taken from its orbital, as calculated in the same structure without that carrier. Not all of that study's levels are settled.", "At a charge of +1, it has 6 O at 2.24 Å, where In had 6 O at 2.18 Å.", "The defect's own relaxation in HSE06 gained 0.01 eV at +1. With self-interaction taken out, the study in r²SCAN traps an electron 1.07 eV from the conduction-band bottom, at a charge of 0. Methods can differ by half an eV or more on such a carrier, even on one structure.", "Where Ce has a partly filled d or f shell, its levels are less sure, since its starting structures and spins come from semilocal functionals, and a hybrid too can misplace such a shell. Spin–orbit coupling is left out, though it is strong in the f shell of Ce. At a charge of −1 the extra electrons spread widely from each of the search's usual starting structures that settled in PBEsol, whose conduction band lies too low. So four distorted starting structures were relaxed again at a k-point where that band lies 1.12 eV higher. None gave a settled structure with those electrons localised in the gap. A DX centre isn't ruled out.", "These further numbers aren't settled. A state at a charge of 0 isn't counted, since a carrier is bound less than in r²SCAN with its self-interaction taken out. If it is counted, then by HSE06's own states, at +1 and 0, (+1/0) lies 0.36 eV below the conduction-band bottom.", "No starting structure put a second electron into the first one's distortion, so a state with two may lie lower than any here, which would deepen its level or add one.", "HSE06 often makes so wide a gap too narrow, by a few tenths of an eV or, in the widest, by over 2 eV, so levels may lie further from one edge or both than is given, and one just inside the true gap may be missed.", "The functionals r²SCAN and HSE06 agree that this defect can turn positive (a donor level), and that it is stable at a charge of +1 and 0. A level counts here however deep it is, and needn't dope the crystal. Further charges may be stable in each. No level has a value in two of them. These results aren't independent: the hybrid starts from r²SCAN's structures and spins and tries no other charge, and r²SCAN takes HSE06's band edges. The defect wasn't calculated in DD-RSH-CAM.", "Across a series of dopants on In's site in this crystal, r²SCAN, HSE06 and DD-RSH-CAM only partly agree on the trend of the levels that all three give as values. Among 10 dopants, 23 pairs of those levels have the same charges and lie at least 5% of the gap apart in some functional, and all three put 18 of these pairs in the same order. That leaves out any level that one of them doesn't settle, on which they may agree less. On whether a dopant can turn positive, negative, both or neither anywhere in the gap, they agree for 10 of the 11 whose stable charges all three give."]}, "run_times": {"this_property": ["Our DFT code, r²SCAN single point (7 atoms, 121 k-points): 4 s on 4 vCPUs (AMD EPYC).", "Our DFT code, HSE06 single point with band energies (7 atoms, 121 k-points, bands at 3 k-points): 31 s on 16 vCPUs (AMD EPYC).", "Our DFT code, r²SCAN single point with band energies (7 atoms, 432 k-points, bands at 4 k-points): 5 s on 4 vCPUs (AMD EPYC).", "Our DFT code, r²SCAN DFPT Γ-point phonons, permittivity and Born charges with their ground state (7 atoms, 256 k-points, further k-points of its own for the field's response): 15 s on 16 vCPUs (AMD EPYC).", "pydefect, finite-size charge corrections, 22 runs: 1 to 4 s each on 4 vCPUs (AMD EPYC), summing to 49 s.", "Its runs, timed or not, include those on the perfect crystal, and the semilocal search for the defect's structures."]}}